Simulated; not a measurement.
{"formula": "Ra3Fe2AmO9", "space_group": "P-3m1", "property": "orbital make-up of the electronic states", "method": {"name": "r²SCAN+U (U = 2.5 eV on Fe), with Löwdin's projections of the states", "program": "our DFT code", "known_error": "In our tests on eleven compounds of Cr to Ni, VASP's U, which acts on other orbitals than our DFT code's, gave the d states 1 to 9 points more of the valence edge, in one made the lowest empty state another band's, and moved the d states' centre up by up to 0.4 eV and the anion's p down by up to 0.6 in the five where those were compared, while another choice of orbitals often changes a share by 10 to 60% of itself."}, "notes": ["Our DFT code projects the states on free atoms' orbitals, made orthogonal by Löwdin's method, and our own script averages over energy, so counts and shares are approximate.", "A shell's centre is the mean energy of the middle 80% of its filled states, over all its element's atoms, and its marks are the means around their 10% and 90% points. Its count includes its share of the bonds, so a formally empty shell has one too.", "What a shell has below the lowest energy that is counted, as in the 2s bands of N, O and F, is left out, so its count can be short.", "Energies are from the valence-band top, and states are counted down to −12 eV. A shell may have gaps between its marks, so its centre is a mean and needn't be a level. Weight in a distant band can pull a mark far out, and the centre too.", "The U lowers the filled states of the shell that it acts on and raises the empty ones, so these figures depend on its size.", "In reality the 5f states of Am are much changed by spin–orbit coupling and by correlation, which are left out, so their figures are only a rough guide.", "The shares of the highest filled and the lowest empty state are means over any states that are degenerate with them. Those within 0.3 eV can differ, since a flatter band nearby can outweigh that state.", "The rest of the states lies in shells that aren't named, such as most elements' outer s, or in no orbital, as between the atoms. Most metals' empty p shells aren't projected on, so their neighbours' counts and shares take in part of that weight.", "The empty d shell of Ra is projected on for the shares, and not for the counts.", "The d shells of Ra and Am are wide enough to take in part of the neighbours' states, so their weight in the filled states can be too high.", "The remaining notes are on the crystal's structure and ground state.", "Nearly all the compounds of Am and Ra from which the hull is built are copies of like elements' compounds, so a missing competing phase is likelier than usual.", "A partly filled 5f shell has several states in r²SCAN, and a calculation can end in one that is up to 0.1 eV per atom above the lowest, with another gap and another ranking of the magnetic orders. In our tests against measurement, r²SCAN bound trivalent americium too weakly, by about 0.8 eV for each Am atom, and tetravalent by 0.4. So it can make americium divalent where it really isn't.", "The ground state's moments on americium are the spins alone, without the orbital moments that spin–orbit coupling brings. In trivalent americium, the usual kind, the orbital moment cancels the spin, so americium may really have no moment.", "r²SCAN puts the filled 5f levels of americium too high and the empty ones too low, so the real gap may be much wider than r²SCAN's, as it was by 1.5 to 2 eV in our tests of three dioxides.", "r²SCAN+U can choose the wrong magnetic order, or give one to a crystal that really has none."], "caution": "The crystal's structure or ground state is in some doubt; see the notes after the results.", "values": {"filled_shells": {"Fe 3d": {"electrons_per_atom": 5.7, "centre_eV": -5.45, "lower_mark_eV": -6.3, "upper_mark_eV": -1.5}, "Am 6d": {"electrons_per_atom": 1.7, "centre_eV": -3.56, "lower_mark_eV": -8.9, "upper_mark_eV": -2.0}, "Am 5f": {"electrons_per_atom": 5.8, "centre_eV": -1.69, "lower_mark_eV": -3.0, "upper_mark_eV": -0.1}, "O 2p": {"electrons_per_atom": 5.0, "centre_eV": -1.96, "lower_mark_eV": -4.3, "upper_mark_eV": -0.5}}, "shares_within_0.3_eV_of_the_valence_band_top_percent": {"O 2p": 52, "Am 5f": 41, "Ra 6d": 3, "Fe 3d": 1, "the rest": 3}, "shares_within_0.3_eV_of_the_conduction_band_bottom_percent": {"Am 5f": 66, "O 2p": 30, "Ra 6d": 2, "the rest": 2}, "shares_of_the_highest_filled_state_percent": {"Am 5f": 52, "O 2p": 42, "Ra 6d": 4, "the rest": 2}, "shares_of_the_lowest_empty_state_percent": {"Am 5f": 69, "O 2p": 26, "Ra 6d": 3, "the rest": 2}}, "structure": {"cell": {"a": 5.875, "c": 7.233}, "sites": [["Ra", "1a", 0, 0, 0], ["Ra", "2d", "1/3", "2/3", 0.3253], ["Fe", "2d", "1/3", "2/3", 0.8568], ["Am", "1b", 0, 0, 0.5], ["O", "3e", 0.5, 0, 0], ["O", "6i", 0.1674, 0.8326, 0.6676]], "relaxed_in": "r²SCAN+U (U = 2.5 eV on Fe)", "starting_structure": "a guess, made by putting other elements into another crystal's structure, with its cell estimated from like compounds, by learned potentials and a fit to DFT's volumes"}, "ground_state": {"method": "r²SCAN+U", "program": "our DFT code", "energy_above_hull_meV_per_atom": 31, "magnetic_order": "antiferromagnetic"}, "notes_on_the_results": {"notes": ["The remaining notes are on the crystal's structure and ground state.", "The electrons with a U may settle in several states, and this is the lowest that a search found in this cell.", "The ground state's band edges weren't searched for again with spin–orbit coupling, so its gap with that may be too wide."]}, "run_times": {"this_property": ["Our DFT code, r²SCAN+U single point with density of states, 2 runs (30 atoms, 108 k-points, 484-point k-mesh for the density of states, spin-polarised): 1.9 to 2.0 min each on 16 vCPUs (Intel Xeon).", "Of these, the runs added for the analysis of the shells (methods run: r²SCAN+U) used 31 vCPU-minutes.", "Of these, the runs added for the analysis of the band edges (methods run: r²SCAN+U) used 31 vCPU-minutes.", "A calculation may also rest on runs that weren't added for it."]}}